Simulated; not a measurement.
{"formula": "Ba3In2Sn4", "space_group": "C2/m", "property": "optical response and colour of a metal", "method": {"name": "r²SCAN", "program": "dft", "known_error": "In our tests on 21 metals, its reflectance near 633 nm missed the measured one by 4 percentage points in the median, but by 19 to 28 in copper, TiN and AuAl₂, and in an earlier test by 38 in VN."}, "notes": ["The spectrum is that of independent particles, without local fields or spin–orbit coupling. The free electrons' damping isn't calculated, but taken as 0.1 eV. The transitions between bands are smeared by 0.1 eV, and their lifetimes, which would smooth peaks and dips, are left out.", "A reflectance is a flat surface's at normal incidence, and the colour is that of its mirror reflection in daylight. They and ε are means over polarisations. The film is free-standing and has that mean ε, and the sunlight is AM1.5G. The sphere is far smaller than the wavelength, and a value for a range is a mean over photon energy."], "values": {"unscreened_plasma_energy_of_free_electrons_eV": null, "polarisation_of_plasmon_and_onset": "none, as they are those of the mean ε", "lowest_plasmon_eV": null, "interband_onset_eV": null, "reflectance_percent": {"450 nm": 56, "550 nm": 52, "633 nm": 50, "650 nm": 50}, "permittivity_at_633_nm": {"ε1": 11, "ε2": 22}, "interband_ε2": {"0.5 eV": 15, "0.75 eV": 17, "1 eV": 21, "1.25 eV": 21, "1.5 eV": 18, "2 eV": 22, "3 eV": 17, "5 eV": 5.4}, "colour_CIELAB": {"L*": 77, "a*": 0, "b*": -4, "C*": 4}, "sunlight_absorbed_by_an_opaque_piece_percent": 49, "daylight_through_a_10_nm_film_percent": 19, "width_of_hyperbolic_range_eV": 0.0, "absorption_of_a_small_sphere_in_water_um2_per_um3": {"400 to 700 nm": 11, "700 to 1350 nm": 3.7}, "mean_interband_ε2_from_800_to_2500_nm": 19}, "structure": {"cell": {"a": 13.831, "b": 4.776, "c": 10.07, "beta": 110.71}, "sites": [["Ba", "2a", 0, 0, 0], ["Ba", "4i", 0.3884, 0, 0.3195], ["In", "4i", 0.2975, 0, 0.6593], ["Sn", "4i", 0.1011, 0, 0.3927], ["Sn", "4i", 0.2952, 0, 0.9548]], "relaxed_in": "r²SCAN", "starting_structure": "a calculated one from the Alexandria database"}, "ground_state": {"method": "r²SCAN", "program": "dft", "energy_above_hull_meV_per_atom": 20, "magnetic_order": "none"}, "notes_on_the_results": {"notes": ["In this method it is a semimetal, whose few free carriers depend on how the Fermi level is smeared. Their plasma energy comes out about 1.3 eV (1.5 at 21° from c, 1.3 along b and 0.9 at 41° from a), which is too rough to count as a value, and the plasmon gets none either.", "Up to 8 eV, the mean ε₂ of the transitions between bands has local peaks of 22 at 1.1 eV and 24 at 2.4 eV. It is already over 1 at 0.3 eV, the lowest energy that is looked at, so no onset is given.", "At 633 nm, depending on the polarisation, the reflectance runs from 47 to 53%, a contrast of 7 points by the unrounded values.", "The absorption of a small sphere of it in water has no strong, clear peak between 0.5 and 5 eV, but rises to 101 μm² per μm³ by 5 eV. The sphere's plasmon needs ε₁ near −3.5 and a small ε₂.", "From 2.48 eV to 2.98 eV, ε₁ is negative for one polarisation and positive for another. But to count as hyperbolic it has to be larger in size than ε₂ in both, and no such range is 0.05 eV wide. Within that stretch it comes nearest at 2.68 eV, where ε is −5.8 + 26i along b and 4.0 + 18i nearly perpendicular to the bc plane."]}, "run_times": {"this_property": ["r²SCAN single point with independent-particle optics (9 atoms, 240 k-points, 155 bands, k·p interpolation between the k-points): 43 s on 16 vCPUs (AMD EPYC)."]}}